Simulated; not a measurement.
{"formula": "H2S", "space_group": "I4_1/acd", "property": "orbital make-up of the electronic states", "method": {"name": "r²SCAN+rVV10, with Löwdin's projections of the states", "program": "our DFT code", "known_error": "In our tests on 61 crystals, our DFT code and VASP agreed within 0.05 eV on a centre and 1 point on a share nine times in ten, but another choice of orbitals often changes a share by 10 to 60% of itself, and typically moves a centre by 0.1 eV, or by 0.3 for an early metal's d and 0.7 for a metal's p."}, "notes": ["Our DFT code projects the states on free atoms' orbitals, made orthogonal by Löwdin's method, and our own script averages over energy, so counts and shares are approximate.", "A shell's centre is the mean energy of the middle 80% of its filled states, over all its element's atoms, and its marks are the means around their 10% and 90% points. Its count includes its share of the bonds, so a formally empty shell has one too.", "Energies are from the valence-band top, and states are counted down to −12 eV, or −17 for S 3p. A shell may have gaps between its marks, so its centre is a mean and needn't be a level. Weight in a distant band can pull a mark far out, and the centre too.", "The shares of the highest filled and the lowest empty state are means over any states that are degenerate with them. Those within 0.3 eV can differ, since a flatter band nearby can outweigh that state.", "The rest of the states lies in shells that aren't named, such as most elements' outer s, or in no orbital, as between the atoms.", "The remaining notes are on the crystal's structure and ground state.", "In a crystal of molecules, the gap in r²SCAN+rVV10 was typically 35 to 45% narrower than by G₀W₀ in our tests."], "caution": "The crystal's structure or ground state is in some doubt; see the notes after the results.", "structure": {"origin_choice": 2, "cell": {"a": 8.049, "c": 11.613}, "sites": [["H", "32g", 0.0192, -0.0091, 0.3344], ["S", "16e", 0.4053, 0, 0.25]], "relaxed_in": "r²SCAN+rVV10", "starting_structure": "a calculated one from the Materials Project"}, "values": {"filled_shells": {"H 1s": {"electrons_per_atom": 0.6, "centre_eV": -5.03, "lower_mark_eV": -5.8, "upper_mark_eV": -3.2}, "S 3p": {"electrons_per_atom": 4.5, "centre_eV": -2.56, "lower_mark_eV": -5.6, "upper_mark_eV": -0.2}}, "shares_within_0.3_eV_of_the_valence_band_top_percent": {"S 3p": 99, "the rest": 1}, "shares_within_0.3_eV_of_the_conduction_band_bottom_percent": {"H 1s": 48, "S 3p": 39, "the rest": 12}, "shares_of_the_highest_filled_state_percent": {"S 3p": 99, "the rest": 1}, "shares_of_the_lowest_empty_state_percent": {"H 1s": 49, "S 3p": 39, "the rest": 12}}, "ground_state": {"method": "r²SCAN+rVV10", "program": "our DFT code", "energy_above_hull_meV_per_atom": 41, "magnetic_order": "none"}, "notes_on_the_results": {"notes": ["The remaining notes are on the crystal's structure and ground state.", "The crystal's relaxation moved far from the starting structure.", "The crystal lies 41 meV per atom above another structure of this formula, one from the Materials Project in space group Pbcm."]}, "run_times": {"this_property": ["Our DFT code, r²SCAN+rVV10 single point with density of states (24 atoms, 5×5×5 k-mesh, 10×10×10 k-mesh for the density of states): 10 s on 16 vCPUs (AMD EPYC)."]}}